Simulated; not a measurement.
{"step": "SiF* + H* → HF* + Si*", "face": "NiSi(111)", "about": "Part of a network of reactions for the thermal atomic layer deposition of NiSi on itself. The slab was cut from the crystal at rev-vdW-DF2's lattice (a = 5.156, b = 3.364, c = 5.600 Å), and is 8.2 Å thick, with its lowest 57% of atoms held and Ni and Si outermost. In rev-vdW-DF2 it had the lowest surface energy, by only 1 to 3%, of 39 endings of 9 low-index faces that aren't polar, each in its smallest cell, at chemical potentials midway between those of the film's equilibria with its two neighbouring solids. In rev-vdW-DF2's tests of this slab with Cl, CO and an adatom, a finer k-mesh than the energies' moved an energy of adsorption by up to 0.01 eV (0.8%), a wider cell (where the site was the same) by 0.009 eV (0.7%), and more held layers by 0.03 eV (2.3%), where the percentages are of those energies' mean size.", "method": "Plane-wave PAW DFT in our DFT code. rev-vdW-DF2 made the structures and vibrations, from starts that learned potentials proposed, and r²SCAN+rVV10, optB88-vdW and RPBE are single points on those structures. optB88-vdW is close kin to rev-vdW-DF2, so their agreement shows little, and RPBE has no dispersion, so it binds large fragments too weakly. A star marks what is adsorbed. Each fragment is alone in its cell on a clean face, where a film that grows is crowded and rough. Energies are electronic, with no zero-point energy unless they say so. The slab is Ni42Si48, with its lowest 51 atoms held, in a cell of 1.16 nm² by 25 Å, with a dipole correction. Its k-mesh is 2×2 shifted for structures and 3×3 shifted for energies, which are extrapolated from a Gaussian smearing of 0.2 eV. Each energy had a search for lower electronic states. rev-vdW-DF2's also tested for a magnet, and the other methods have spin only where it found one. Wavenumbers are with the slab held still, so by the reduced mass the stretch of a bond to one of its atoms is too low, by up to about half where that atom is much the lighter. Reactants and products are each at their lowest found, and apart, from runs that aren't among those timed here. Atoms count as bonded within 1.22 times the sum of their covalent radii plus 0.1 Å, and hollows of different stacking aren't told apart.", "search": "The learned potential PET-MAD began 18 scans and 40 guesses with the bonds half made, and refined the lowest, which it also tried at 24 other places. Another learned potential climbed from 32 copies of the lowest tops. DFT tried 3 of the lowest paths, and a lower one may exist. Moves between sites and conformers are taken to be faster than the step. One calculator jumped between all these structures, which is the likely cause of any warning on its trajectory's energy.", "known_errors": ["Against 15 barriers of small molecules on Ru, Rh, Ir and NiAl, derived from measurements (three are those of functionals that match molecular beams, one of them RPBE), the mean absolute error was 0.41 eV (46% of the mean size) in rev-vdW-DF2, 0.50 (55%) in r²SCAN+rVV10, 0.35 (39%) in optB88-vdW and 0.16 (18%) in RPBE. On average rev-vdW-DF2 put the 7 from the gas 0.56 eV (77%) too low, the 5 splittings on the surface 0.29 eV (31%) too low and the 3 recombinations 0.28 eV (22%) too high. In rev-vdW-DF2, 29 differences between them of over 0.2 eV (0.87 on average) were 58% off, and 86% had the right sign. So rev-vdW-DF2 missed our pass mark (0.2 eV and 25%, with differences under 50% off and 85% right in sign). RPBE met it. Trends between faces are barely tested. No measured case had a halogen, a precursor or a large ligand, or was on Mo or a silicide.", "A random 162 steps were searched again on PET-MAD alone, about three times as hard and from another seed. In rev-vdW-DF2 its top was over 0.1 eV lower (about 14% of a typical barrier) in 24, and that much higher in 11. Only 10 of the lower ones were converged saddles that lead to the products, and those were at most 0.5 eV lower.", "As a test of the program alone, VASP made r²SCAN+rVV10 single points on the same structures for 1099 steps of smaller fragments without spin. Its barriers differed from our DFT code's by a mean 0.004 eV (0.6% of their mean size), and by at most 0.03."], "outcome": "The top is a saddle that was converged on DFT's forces, with a negative curvature along its mode. DFT relaxations from its two sides gave the structures before and after it. Those could stop at 0.05 eV/Å, so either may be a shelf and no true minimum.", "top_above_the_reactants_eV": {"rev-vdW-DF2": 2.16, "r²SCAN+rVV10": 2.41, "optB88-vdW": 2.26, "RPBE": 2.23, "range": "0.25 eV, 11% of their mean size (0.25 eV without RPBE)"}, "reaction_energy_eV": {"rev-vdW-DF2": 1.73, "r²SCAN+rVV10": 1.97, "optB88-vdW": 1.8, "RPBE": 1.65, "range": "0.32 eV, 18% of their mean size (0.24 eV without RPBE)", "signs": "agree"}, "rates": {"about": "By transition-state theory, at kT/h over the highest in free energy of the top and the two sides, with no tunnelling, diffusion or count of equivalent paths. Where two fragments meet, a constant is per site, and is to be multiplied by both coverages. The adsorbate's atoms vibrate harmonically on a rigid slab, with imaginary modes and those under 50 cm⁻¹ raised to that, which understates the entropy of what is loosely bound.", "°C": [200, 300, 400], "forward": {"rev-vdW-DF2_zero_point_change_to_the_top_eV": -0.09, "rev-vdW-DF2_prefactor_over_the_top_at_300_°C_per_s": "5.9e+12", "log10_rate_constant_per_s": {"rev-vdW-DF2": [-9.3, -5.4, -2.7], "r²SCAN+rVV10": [-12.0, -7.7, -4.6], "optB88-vdW": [-10.4, -6.3, -3.5], "RPBE": [-10.0, -6.0, -3.2], "range": [2.7, 2.3, 1.9], "range_without_RPBE": [2.7, 2.3, 1.9]}}, "backward": {"rev-vdW-DF2_zero_point_change_to_the_top_eV": -0.11, "rev-vdW-DF2_prefactor_over_the_top_at_300_°C_per_s": "1.8e+11", "log10_rate_constant_per_s": {"rev-vdW-DF2": [7.9, 8.5, 8.8], "r²SCAN+rVV10": [7.7, 8.3, 8.7], "optB88-vdW": [7.5, 8.2, 8.6], "RPBE": [6.3, 7.1, 7.7], "range": [1.6, 1.4, 1.1], "range_without_RPBE": [0.4, 0.3, 0.2]}}}, "in_rev-vdW-DF2": {"apart": {"SiF*": "Si to 2 Ni and 3 Si", "H*": "H to 1 Si", "HF*": "no bond to the slab", "Si*": "Si to 2 Ni and 3 Si"}, "along_the_path": {"before": {"eV_against_the_top_on_the_structures_mesh": -1.78, "parting_F1–Si2_Å": 1.62, "forming_F1–H3_Å": 2.91, "bonded": "Si to 2 Ni and 3 Si; H to 1 Si"}, "top": {"eV_against_the_top_on_the_structures_mesh": 0.0, "parting_F1–Si2_Å": 2.04, "forming_F1–H3_Å": 1.12, "bonded": "Si to 2 Ni and 3 Si"}, "after": {"eV_against_the_top_on_the_structures_mesh": -0.36, "parting_F1–Si2_Å": 3.23, "forming_F1–H3_Å": 0.95, "bonded": "Si to 3 Ni and 3 Si"}}, "at_the_top": {"bonds_to_the_slab_Å": {"Si2–Si(s)": [2.35, 2.41, 2.43], "Si2–Ni(s)": [2.46, 2.57]}, "own_bonds_Å": {"F1–Si2": 2.04, "F1–H3": 1.12}, "bader_charge_e": 0.03, "bader_charges_e": {"F1": -0.74, "Si2": 0.36, "H3": 0.41}, "work_function_eV": {"clean": 4.92, "with_it": 4.99}, "d_band_centre_of_the_bonded_atoms_when_clean_eV": -2.1, "largest_move_of_a_slab_atom_Å": 0.29, "wavenumbers_cm-1": "719i 122 150 240 295 303 631 733 1019", "structure_Å": "F1 0.00 0.00 1.95; Si2 -0.43 -1.43 0.55; H3 0.67 0.69 1.37; Ni(s) 0.80 -0.60 -1.40; Si(s) -1.26 0.39 -0.79; Si(s) -1.58 -3.43 -0.20; Ni(s) -2.89 -1.37 -0.20; Si(s) 1.72 -2.28 0.09"}}, "run_times": ["a search for a fragment's poses with the learned potential PET-MAD (92 atoms): 221 s on 16 vCPUs (AMD EPYC).", "a search for a step's saddles with the learned potential PET-MAD (93 atoms): 2,532 s on 16 vCPUs (AMD EPYC).", "rev-vdW-DF2 search for a saddle and its ends in our DFT code, with the learned potential PET-MAD choosing the steps (93 atoms): 877 s on 16 vCPUs (AMD EPYC).", "rev-vdW-DF2 relaxation of a slab in our DFT code (90 atoms): 40 s on 16 vCPUs (AMD EPYC).", "rev-vdW-DF2 single point on a slab in our DFT code, with a search for lower electronic states, 3 runs (90 to 93 atoms): 27 to 367 s each on 16 vCPUs (AMD EPYC).", "r²SCAN+rVV10 single point on a slab in our DFT code, with a search for lower electronic states, 2 runs (90 to 93 atoms): 126 to 213 s each on 16 vCPUs (AMD EPYC).", "optB88-vdW single point on a slab in our DFT code, with a search for lower electronic states, 2 runs (90 to 93 atoms): 44 to 67 s each on 16 vCPUs (AMD EPYC).", "RPBE single point on a slab in our DFT code, with a search for lower electronic states, 2 runs (90 to 93 atoms): 29 to 50 s each on 16 vCPUs (AMD EPYC).", "searches for saddles and their ends with a learned potential, and not DFT (93 atoms): 45 s on one shared H100.", "rev-vdW-DF2 force constants of an adsorbate by finite differences in our DFT code (93 atoms): 332 s on 16 vCPUs (AMD EPYC)."]}